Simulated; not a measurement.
{"formula": "Zr15VO32", "space_group": "P1", "property": "Bader charges", "method": {"name": "r²SCAN+U (U = 1 eV on V), with Bader's analysis of the density", "program": "our DFT code", "known_error": "In our tests on over 100 crystals, our DFT code's and VASP's mean charges of an element differed by 0.01 e in the median, and by about 0.3 e at most, in perchlorates, where our DFT code's match a calculation with all the electrons."}, "notes": ["Sites are numbered by element in the order of the structure's list, and are given only where an element's atoms differ by 0.05 e or more.", "A Bader charge is not an oxidation state: in a salt it's usually smaller, and in an alloy it also counts how the atoms share the space.", "Our own script averages the atoms' charges, and gives any maximum of the density on a bond between two like atoms of a non-metal or metalloid to those atoms.", "The remaining notes are on the crystal's structure and ground state.", "r²SCAN+U can choose the wrong magnetic order, or give one to a crystal that really has none.", "A U can give moments to a compound with one d electron that really has none, as it does the metal SrVO₃, and VO₂, whose ions really pair."], "caution": "The crystal's structure or ground state is in some doubt; see the notes after the results.", "values": {"mean_charges_e": {"Zr": 2.68, "V": 2.22, "O": -1.33}, "charges_of_unlike_sites_e": {"O1": -1.31, "O2": -1.31, "O3": -1.31, "O4": -1.16, "O5": -1.37, "O6": -1.36, "O7": -1.37, "O8": -1.34, "O9": -1.32, "O10": -1.37, "O11": -1.37, "O12": -1.37, "O13": -1.31, "O14": -1.32, "O15": -1.31, "O16": -1.24, "O17": -1.24, "O18": -1.31, "O19": -1.32, "O20": -1.31, "O21": -1.33, "O22": -1.36, "O23": -1.37, "O24": -1.37, "O25": -1.36, "O26": -1.34, "O27": -1.37, "O28": -1.37, "O29": -1.32, "O30": -1.31, "O31": -1.31, "O32": -1.32}, "mean_basin_volumes_Å3": {"Zr": 10.0, "V": 7.4, "O": 12.7}}, "structure": {"cell": {"a": 5.176, "b": 10.287, "c": 10.709, "alpha": 98.96, "beta": 90.37, "gamma": 90.63}, "sites": [["Zr", "1a", 0, 0, 0], ["Zr", "1a", 0.0085, 0.0003, 0.5019], ["Zr", "1a", -0.002, 0.5074, 0.0067], ["Zr", "1a", 0.4194, 0.997, 0.7527], ["Zr", "1a", 0.4226, 0.5014, 0.254], ["Zr", "1a", 0.4222, 0.0012, 0.2502], ["Zr", "1a", 0.4922, 0.7256, 0.0388], ["Zr", "1a", 0.5141, 0.223, 0.5391], ["Zr", "1a", 0.5067, 0.7232, 0.5465], ["Zr", "1a", 0.5066, 0.2296, 0.0397], ["Zr", "1a", 0.914, 0.7165, 0.7937], ["Zr", "1a", 0.9181, 0.7271, 0.2932], ["Zr", "1a", 0.9265, 0.225, 0.7896], ["Zr", "1a", 0.9265, 0.2259, 0.2897], ["Zr", "1a", 1.0089, 0.5026, 0.5065], ["V", "1a", 0.4219, 0.4804, 0.7384], ["O", "1a", 0.1376, 0.8944, 0.8248], ["O", "1a", 0.1421, 0.8961, 0.3256], ["O", "1a", 0.1501, 0.3947, 0.3271], ["O", "1a", 0.1781, 0.4075, 0.8179], ["O", "1a", 0.2149, 0.14, 0.6591], ["O", "1a", 0.2068, 0.6373, 0.1666], ["O", "1a", 0.2091, 0.1404, 0.1577], ["O", "1a", 0.22, 0.6283, 0.6684], ["O", "1a", 0.1743, 0.6532, 0.9271], ["O", "1a", 0.2181, 0.1406, 0.9074], ["O", "1a", 0.2177, 0.6392, 0.4149], ["O", "1a", 0.2247, 0.1386, 0.4082], ["O", "1a", 0.2849, 0.3978, 0.0721], ["O", "1a", 0.284, 0.8942, 0.5755], ["O", "1a", 0.2768, 0.897, 0.0758], ["O", "1a", 0.304, 0.3962, 0.5751], ["O", "1a", 0.6594, 0.3396, 0.7161], ["O", "1a", 0.6399, 0.8323, 0.2186], ["O", "1a", 0.6502, 0.3342, 0.2162], ["O", "1a", 0.6449, 0.8319, 0.7193], ["O", "1a", 0.6702, 0.5839, 0.879], ["O", "1a", 0.7074, 0.0919, 0.882], ["O", "1a", 0.7087, 0.5877, 0.3862], ["O", "1a", 0.712, 0.0883, 0.3835], ["O", "1a", 0.7261, 0.092, 0.6354], ["O", "1a", 0.7248, 0.5863, 0.6343], ["O", "1a", 0.7179, 0.0906, 0.1324], ["O", "1a", 0.7175, 0.5912, 0.1341], ["O", "1a", 0.7821, 0.8321, 0.4701], ["O", "1a", 0.7671, 0.8337, 0.9665], ["O", "1a", 0.7946, 0.3299, 0.4688], ["O", "1a", 0.7941, 0.3325, 0.9624]], "relaxed_in": "r²SCAN+U (U = 1 eV on V)", "starting_structure": "a calculated one from the Materials Project"}, "ground_state": {"method": "r²SCAN+U", "program": "our DFT code", "energy_above_hull_meV_per_atom": 16, "magnetic_order": "ferromagnetic", "kind_of_order_is_decided_in_this_method": false}, "notes_on_the_results": {"notes": ["The remaining notes are on the crystal's structure and ground state.", "The magnetic order is undecided, since the lowest states are too close to rank with confidence."]}, "run_times": {"this_property": ["Our DFT code, r²SCAN+U single point with Bader charges (48 atoms, 80 k-points, spin-polarised): 4.7 min on 16 vCPUs (AMD EPYC)."]}}